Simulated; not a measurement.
{"formula": "RbK2ZrF7", "space_group": "Cm", "property": "band gap", "method": {"name": "HSE06, without phonons or spin–orbit coupling, but for the values that name the coupling", "program": "dft"}, "notes": ["Coordinates of k are in the reciprocal axes of the conventional cell."], "caution": "The crystal's structure or ground state is in some doubt; see the notes after the results.", "structure": {"cell": {"a": 8.653, "b": 8.354, "c": 6.807, "beta": 125.13}, "sites": [["Rb", "2a", 0, 0, 0], ["K", "4b", 0.0047, 0.2642, 0.4988], ["Zr", "2a", 0.4521, 0, 0.9573], ["F", "2a", 0.1555, 0, 0.7406], ["F", "2a", 0.377, 0, 0.1969], ["F", "2a", 0.6241, 0, 0.8362], ["F", "4b", 0.1395, 0.3333, 0.2085], ["F", "4b", 0.3701, 0.2089, 0.7563]], "relaxed_in": "r²SCAN", "starting_structure": "a calculated one from the Open Quantum Materials Database"}, "values": {"band_gap_eV": 8.43, "gap_type": "indirect, but nearly direct", "valence_top_at": "zone-boundary point k = (0, 0, 0.5)", "conduction_bottom_at": "Γ", "least_direct_gap_eV": 8.46, "least_direct_gap_at": "Γ", "band_gap_with_spin_orbit_eV": 8.43}, "ground_state": {"method": "r²SCAN", "program": "dft", "energy_above_hull_meV_per_atom": 5, "band_gap_eV": 7.1, "magnetic_order": "none"}, "notes_on_the_results": {"notes": ["Spin–orbit coupling doesn't change the gap in r²SCAN on this structure, and so is taken not to change HSE06's.", "The remaining notes are on the crystal's structure and ground state.", "The crystal's relaxation moved far from the starting structure."], "on_the_method": {"known_error": "In our tests on 19 halides to which it gave over 6 eV, HSE06 was 2 eV narrower than the measured gap on average."}}, "run_times": {"this_property": ["HSE06 single point with band energies (11 atoms, 3×3×3 k-mesh, bands at 9 k-points): 25 s on 16 vCPUs (Intel Xeon).", "r²SCAN+SOC single point with band energies (11 atoms, 48 k-points, with a search for the band edges over many further k-points): 38 s on 16 vCPUs (Intel Xeon).", "Together these used 17 vCPU-minutes.", "Of these, the runs added for a study of the band edges with spin–orbit coupling (methods run: r²SCAN+SOC) used 10 vCPU-minutes.", "A calculation may also rest on runs that weren't added for it."]}}